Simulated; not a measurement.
{"formula": "In2UBr6", "space_group": "P2_1/c", "property": "magnetic ground state among collinear orders", "method": {"name": "r²SCAN+U (U = 1 eV on uranium)", "program": "dft", "known_error": "On oxides and halides of Ce and uranium we have tested it on only two measured magnets, which are too few to give its error."}, "notes": ["The moments are spins alone, and a site's is that within a sphere whose radius is about 0.4 of its atom's shortest bond.", "A label such as Br2 counts that element's sites, in the structure's order.", "The values with spin–orbit coupling rest on a further run, with no atom moved and the spins started along c. All the others leave it out. A small change in an actinide's spin doesn't show that the coupling matters little.", "The moments on uranium are the spins alone, without the orbital moment, which opposes the spin and is usually as large or larger. The real moments on uranium, and their order, may be quite different, or they may vanish.", "In our tests on UO₂, CeO₂ and CeF₃, the gap in r²SCAN+U was about 1 to 3 eV too narrow (against the measured gaps in Chen and Kaltsoyannis, J. Phys. Chem. C 126, 11426, 2022; Lukens et al., Chemical Science, 2023; and Itoh et al., Journal of Luminescence, 2009).", "With spin–orbit coupling a gap in r²SCAN+U is usually too narrow, so it needn't be nearer the real one than the gap without."], "caution": "Some of these results are doubtful; see the notes after them.", "structure": {"cell": {"a": 7.555, "b": 8.494, "c": 12.632, "beta": 124.08}, "sites": [["In", "4e", 0.2881, 0.0991, 0.7662], ["U", "2a", 0, 0, 0], ["Br", "4e", 0.1415, 0.0309, 0.2558], ["Br", "4e", 0.2302, 0.7222, 0.057], ["Br", "4e", 0.357, 0.1672, 0.0427]], "relaxed_in": "r²SCAN+U (U = 1 eV on uranium)", "starting_structure": "a calculated one from the Open Quantum Materials Database"}, "values": {"magnetic_order": "ferromagnetic", "kind_of_order_is_decided_in_this_method": false, "net_moment_μB_per_formula_unit": 2.0, "magnetisation_T": 0.069, "site_moments_μB": {"U": 1.97, "Br2": -0.03}, "with_spin_orbit": {"sizes_of_spin_moments_μB": {"U": 1.85}, "net_spin_moment_μB_per_formula_unit": 1.9}, "without_it_on_the_same_k_points": {"sizes_of_spin_moments_μB": {"U": 1.97}, "net_spin_moment_μB_per_formula_unit": 2.0}, "list_of_orders": [{"order": "parallel spins", "energy_meV_per_magnetic_atom": 0}, {"order": "spins opposed in all of the U–U pairs at 7.55 Å and all at 7.61 Å", "energy_meV_per_magnetic_atom": 0.2}, {"order": "spins opposed in none of the U–U pairs at 7.55 Å and all at 7.61 Å", "energy_meV_per_magnetic_atom": 0.3}, {"order": "spins opposed in all of the U–U pairs at 7.55 Å and half at 7.61 Å", "energy_meV_per_magnetic_atom": 0.3}]}, "ground_state": {"method": "r²SCAN+U", "program": "dft", "energy_above_hull_meV_per_atom": 40}, "notes_on_the_results": {"notes": ["By their coarse meshes of k-points, the list's energies can be several meV off.", "The magnetic order is undecided, since the lowest states are too close to rank with confidence. One of them has opposed spins and no net moment, and the values are for another. The spins lie 7.6 Å or more apart and hardly couple, so they would be paramagnetic at all but the lowest temperatures.", "No state is clearly lower than this one, of those found from seven collinear starts. The list's distances and energies, per U, are from rougher runs with fewer k-points, on the structure relaxed from parallel spins. With the full k-points, and relaxed only where that promised a gain, the best other state (spins opposed in none of the pairs at 7.55 Å and all at 7.61 Å) lies 0.1 meV per U lower. That is so slight that parallel spins are shown by convention. The list leaves out further states, from +0.3 up.", "The electrons with a U may settle in several states, and this is the lowest that a search found in this cell."]}}